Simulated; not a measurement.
{"formula": "Ag2Ga2TeS3", "space_group": "C2", "property": "point defect", "of": {"defect": "Tm on Ag's site"}, "method": {"name": "HSE06 supercell at one k-point, with the atoms held where r²SCAN left them after a search in PBEsol, and corrected for its size, with the 4f electrons of Tm held in the core, as many as Tm³⁺ has", "program": "VASP 6.6.1, with our DFT code for the band gap and the permittivities, and pydefect 0.10.1 for the correction", "known_error": "This sort of defect wasn't checked systematically, but donors' levels deeper than 0.1 eV were 0.3 eV from measured ones on average, and anion vacancies' 0.5 eV; any level at which the 4f shell of Tm gains or loses an electron is missing, and so is any charge that needs one."}, "notes": ["Charges from +2 to 0 were calculated, in a supercell of 48 atoms whose images lie 10.7 Å apart. There, at one mean-value k-point, away from Γ, VASP relaxed eleven defect structures with PBEsol, and then, with r²SCAN, the best at each charge that the defect held. A relaxation stops, often at its first step in the second functional, once it is predicted to gain under 4 meV more in the first or 8 meV in the second, and that gain is counted. One that runs out of steps may have up to 50 meV left. The size correction (after Kumagai and Oba) uses a static permittivity of 9.7 to 10.4 by axis.", "Only the nearest neighbours are listed, so longer bonds may be left out.", "The remaining notes are on the crystal's structure and ground state.", "r²SCAN puts Cu's and Ag's filled d levels too high, so such a compound's gap is typically 0.6 to 1.1 eV too narrow, and can close."], "caution": "Some of these results are doubtful; see the notes after them.", "values": {"host_band_gap_eV": 1.92, "stable_charges": [2, 0], "further_charges_may_be_stable": true, "transition_levels": [{"charges": "+2/0", "above_valence_band_eV": 1.52, "below_conduction_band_eV": 0.39}]}, "structure": {"cell": {"a": 12.124, "b": 5.797, "c": 6.044, "beta": 117.53}, "sites": [["Ag", "4c", 0.143, 0, 0.8735], ["Ga", "4c", 0.1292, 0.4557, 0.3928], ["Te", "2a", 0, 0.703, 0], ["S", "2b", 0, 0.2462, 0.5], ["S", "4c", 0.2492, 0.7123, 0.7033]], "relaxed_in": "r²SCAN", "starting_structure": "a calculated one, made by putting other elements into a structure from the Materials Project or the Crystallography Open Database and relaxing it with the learned potential PET-OMat"}, "ground_state": {"method": "r²SCAN", "program": "our DFT code", "energy_above_hull_meV_per_atom": 25, "magnetic_order": "none"}, "notes_on_the_results": {"notes": ["VASP then ran HSE06 on three of the defect's structures and on the perfect cell, with the atoms held. Those are the states that were stable in r²SCAN or might become so, and the hybrid hasn't tested any other charge. The valence-band top is the perfect cell's highest level, moved by r²SCAN's step from its k-point to the true top, and the gap of 1.9 eV is HSE06's by our DFT code. These values leave out spin–orbit coupling, which narrows the ground state's gap by 0.02 eV.", "As the Fermi level rises through the gap, the defect's charge goes from +2 to 0. (+2/0) lies 1.52 eV above the valence-band top and 0.39 eV below the conduction-band bottom. It takes more than one electron at once (negative U), and there the charge +1 lies 0.26 eV higher. No negative state was found to be stable in the gap.", "Counting from the valence-band top, the study from r²SCAN's energies, in the same gap, has (+2/0) at 1.45 eV.", "At a charge of +2, it has 3 S at 2.62 Å and 2 Te at 3.04 to 3.45 Å, where Ag had 3 S at 2.55 to 2.59 Å and 1 Te at 2.79 Å, and lies 0.5 Å off the site. At a charge of 0, it has 3 S at 2.53 to 2.68 Å, 1 Ga at 2.85 Å and 2 Te at 3.14 to 3.41 Å, where Ag had 3 S at 2.55 to 2.59 Å and 1 Te at 2.79 Å, and lies 0.6 Å off the site, and one S atom has moved 0.8 Å off its site.", "The 4f electrons of Tm are held in the core, so any band edge, level or trapping that they would bring is left out. No run was made at a negative charge, since the search stops where PBEsol shows no level of the defect's own for more electrons, so such a state isn't ruled out."]}, "run_times": {"this_property": ["Our DFT code, r²SCAN single point (8 atoms, 60 k-points): 7 s on 4 vCPUs (Intel Xeon).", "Our DFT code, HSE06 single point with band energies (8 atoms, 75 k-points, bands at 3 k-points): 1.9 min on 16 vCPUs (Intel Xeon).", "Our DFT code, r²SCAN single point with band energies (8 atoms, 5×5×5 k-mesh, bands at 4 k-points): 16 s on 4 vCPUs (Intel Xeon).", "Our DFT code, r²SCAN DFPT Γ-point phonons, permittivity and Born charges with their ground state (8 atoms, 120 k-points, 8×8×8 k-mesh for the density and further k-points of its own for the field's response): 99 s on 16 vCPUs (AMD EPYC).", "pydefect, finite-size charge corrections, 17 runs: 2 to 4 s each on 4 vCPUs, summing to 46 s.", "Its runs, timed or not, include those on the perfect crystal, and the semilocal search for the defect's structures."]}}